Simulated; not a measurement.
{"material": "Co₂Si on CdSe(0001)", "family": "semiconductors under one contact", "design": {"semiconductor": "CdSe", "face": "(0001)", "contact": "Co2Si"}, "name": "Co₂Si on CdSe(0001)", "semiconductor": "CdSe", "semiconductor_face": "(0001)", "contact": "Co2Si", "contact_structure": "Co₂Si type", "contact_space_group": "Pnma", "spin": "collinear, started from parallel moments", "terminating_element": null, "segregated_element": null, "method": "Periodic cells of alternating semiconductor and contact, each with two interfaces and its own orientation of the contact, which takes the strain. The learned potential PET-MAD chose each cell's endings and arrangement. Our DFT code then relaxed all but the semiconductor's middle in r²SCAN (PAW, 480 eV). A barrier joins r²SCAN's Fermi level to the bulk's HSE06 band edges through the electrostatic potential in that middle, with spin–orbit coupling in the valence edge. It is the named face's, and the interface energy is the mean of that face's and the opposite one's. The interface energy is against the bulk semiconductor and the strained contact, whose strain energy is r²SCAN's, at the chemical potentials given, which are in the middle of any range that is left free, and against the pure element for any added atoms. What any stress in that crystal adds to their difference is taken out. The comparison with measurements doesn't test that strain energy. The interface energy with no reservoir has each cell at the potentials that favour it least, of those that the two crystals allow. A relaxation has settled once its forces are under 0.12 eV/Å and the next step promises under 0.03 eV, or once they are under 0.35 eV/Å and two steps have gained under 0.03 eV.", "check_against_measurements": {"summary": "The calculated electron barriers were compared with 84 published values, for cleanly laid metals and a few silicides on 16 semiconductors, and their difference between two semiconductors under one contact was 0.42 eV off (root mean square), or 0.38 eV without two partly finished cases. Diamond, SiC, GaN and ZnO were then set aside, as their barriers had been 0.6 to 1.2 eV off in separate checks of changing the contact, and on the other eleven it was 0.30 eV off, against 0.58 eV for predicting none, with barriers that were 0.16 eV too low on average, and nearly 0.4 eV on ZnS, ZnTe and CdTe. The difference between two contacts on one III–V crystal was worse than predicting none, and so was that between two nitrides or other such compounds on Si or Ge. On Ge, counting a later comparison, six of the seven contacts that were calculated under 0.35 eV measure 0.49 to 0.60. The ordered alloys, InAs, GaSb, AlSb, AlP, BP, BAs, BeTe, CdSe, the polar faces of CdS, compound contacts on any of these but Si and Ge, hole barriers, interface energies and the effect of changing the face are unchecked.", "properties": {"electron barrier": {"bar": "missed, with an error in a change of 0.42 eV, against a bar of 0.40 and 1.50 for predicting no change, once two partly finished cases are counted", "least_change_taken_as_resolved": "0.45 eV"}}, "failed": {"a barrier's change between two contacts on one III–V crystal": "an error in a change of 0.22 eV, against a bar of 0.40 and 0.17 for predicting no change", "a barrier's change between two nitrides or other such compounds on Si or Ge": "an error in a change of 0.36 eV, against a bar of 0.40 and 0.26 for predicting no change"}}, "notes": ["with one cell, the barrier is that of the arrangement found, and another search could give a different one", "on this polar face the barrier is rough, as the potential's slope in the semiconductor's middle is followed in a straight line to the face", "every interface is clean and at 0 K; the search lets the outer 3 to 4 Å of each crystal mix, which for a reactive metal can take up most or all of the contact, as that may be only 11 Å thick", "the search is short and can miss the lowest arrangement, and the barriers have no image lowering or band bending", "the k-mesh is shifted to leave out the zone's centre, so states at a band's very edge aren't sampled; a negative barrier means that the Fermi level lies in the band, and its size is rough", "VASP supplied the band edges' small steps from the k-mesh to the true extrema, and the spin–orbit shift", "the search could add or remove outer atoms, so the element that meets the contact needn't be the one that usually ends this face"], "caution": "Some of these results are doubtful; see the notes after them.", "electron_barrier_eV": -0.56, "hole_barrier_eV": 1.97, "hse06_band_gap_eV": 1.41, "interface_energy_J_per_m2": 1.38, "interface_energy_with_no_reservoir_J_per_m2": 1.94, "values_are": "means over the cells", "cells_without_a_result": 0, "barrier_standard_error_eV": 0.14, "barrier_standard_error_is": "from the 0.14 eV by which such a contact's cells usually scatter", "chemical_potentials_against_the_elements_eV": {"Cd": -0.76, "Se": -0.76, "Co": -0.25, "Si": -0.5}, "cells": [{"contact_face": "(101)", "contact_strains_percent": [2.4, 1.6], "area_angstrom2": 65.4, "formula": "Cd26Co64Se32Si32", "electron_barrier_eV": -0.56, "hole_barrier_eV": 1.97, "interface_energy_J_per_m2": 1.38, "rough_electron_barrier_at_the_opposite_face_eV": null, "depth_of_the_deepest_atom_whose_bonding_differs_from_the_bulks_angstrom": 3.6, "k_mesh": [4, 4, 1], "largest_force_eV_per_angstrom": 0.072, "relaxation_settled": true, "thickest_mixed_layer_angstrom": 0.0, "contact_atoms": 96, "contact_atoms_over_3.6_angstrom_from_the_semiconductors": 69, "structure_from_the_learned_potential": {"lattice_angstrom": [[0.0, 7.528, 0.0], [-8.692, 0.0, 0.0], [1.901, 3.788, 41.478]], "species": ["Co", "Co", "Si", "Si", "Co", "Co", "Co", "Co", "Co", "Co", "Si", "Si", "Si", "Si", "Co", "Co", "Co", "Si", "Si", "Co", "Co", "Co", "Co", "Co", "Se", "Se", "Se", "Se", "Cd", "Cd", "Se", "Se", "Se", "Se", "Cd", "Cd", "Cd", "Cd", "Se", "Se", "Se", "Se", "Cd", "Cd", "Cd", "Cd", "Se", "Se", "Se", "Se", "Cd", "Cd", "Cd", "Cd", "Se", "Se", "Se", "Se", "Cd", "Cd", "Cd", "Cd", "Se", "Se", "Se", "Se", "Cd", "Cd", "Cd", "Cd", "Se", "Se", "Se", "Se", "Cd", "Cd", "Cd", "Cd", "Se", "Se", "Se", "Se", "Co", "Co", "Co", "Co", "Si", "Co", "Si", "Co", "Co", "Co", "Si", "Si", "Si", "Si", "Co", "Co", "Co", "Co", "Co", "Co", "Si", "Si", "Co", "Co", "Co", "Co", "Si", "Si", "Co", "Co", "Co", "Co", "Co", "Co", "Si", "Si", "Si", "Si", "Co", "Co", "Co", "Co", "Co", "Co", "Si", "Si", "Co", "Co", "Co", "Co", "Si", "Si", "Co", "Co", "Co", "Co", "Co", "Co", "Si", "Si", "Si", "Si", "Co", "Co", "Co", "Co", "Co", "Co", "Si", "Si", "Co", "Co"], "cartesian_positions_angstrom": [[-0.95, 0.197, -16.766], [-0.961, 3.983, -16.76], [-4.714, 2.104, -16.487], [-4.716, 5.862, -16.452], [-6.06, 0.209, -16.276], [-6.086, 3.984, -16.267], [-7.934, 5.87, -16.242], [-7.927, 2.081, -16.241], [-3.344, 0.192, -16.032], [-3.352, 4.017, -16.031], [-1.565, 2.082, -15.655], [-1.64, 5.86, -15.629], [-8.01, 3.969, -14.924], [-7.887, 0.216, -14.859], [-6.107, 2.104, -14.473], [-6.131, 5.866, -14.442], [-3.456, 2.117, -14.346], [-4.781, 0.256, -14.311], [-4.77, 3.986, -14.287], [-1.614, 0.22, -14.209], [-1.623, 3.967, -14.191], [-3.518, 5.884, -14.164], [-8.558, 5.874, -13.778], [-8.554, 2.069, -13.744], [-1.91, 2.118, -12.652], [-1.829, 5.705, -12.596], [-6.808, 2.497, -12.362], [-6.905, 5.329, -12.311], [-4.458, 6.728, -11.777], [-8.409, 0.216, -11.734], [-4.359, 7.519, -9.353], [-2.177, 3.761, -9.503], [-8.714, 0.059, -9.202], [-6.511, 3.763, -9.26], [-6.532, 6.218, -8.411], [-8.739, 2.673, -8.416], [-2.2, 6.145, -8.444], [-4.294, 2.656, -8.442], [-6.519, 6.273, -5.757], [-8.692, 2.509, -5.757], [-2.173, 6.273, -5.757], [-4.346, 2.509, -5.757], [-4.346, 0.0, -4.877], [-6.519, 3.764, -4.877], [0.0, 0.0, -4.877], [-2.173, 3.764, -4.877], [-4.346, 0.0, -2.212], [-6.519, 3.764, -2.212], [0.0, 0.0, -2.212], [-2.173, 3.764, -2.212], [-6.519, 6.273, -1.332], [-8.692, 2.509, -1.332], [-2.173, 6.273, -1.332], [-4.346, 2.509, -1.332], [-6.519, 6.273, 1.332], [-8.692, 2.509, 1.332], [-2.173, 6.273, 1.332], [-4.346, 2.509, 1.332], [-4.346, 0.0, 2.212], [-6.519, 3.764, 2.212], [0.0, 0.0, 2.212], [-2.173, 3.764, 2.212], [-4.346, 0.0, 4.877], [-6.519, 3.764, 4.877], [0.0, 0.0, 4.877], [-2.173, 3.764, 4.877], [-6.519, 6.273, 5.757], [-8.692, 2.509, 5.757], [-2.173, 6.273, 5.757], [-4.346, 2.509, 5.757], [-6.673, 6.243, 8.428], [-8.533, 2.539, 8.428], [-2.419, 6.272, 8.432], [-4.144, 2.511, 8.491], [-8.903, 0.028, 9.04], [-1.971, 3.819, 9.362], [-4.594, 0.055, 9.339], [-6.319, 3.764, 9.29], [-0.63, 4.494, 11.674], [-0.568, 7.266, 11.696], [-5.646, 3.993, 11.961], [-5.582, 0.26, 11.963], [-7.618, 4.007, 13.109], [-7.587, 0.206, 13.096], [-5.801, 5.884, 13.508], [-5.855, 2.118, 13.519], [-2.695, 2.129, 13.555], [-3.985, 4.008, 13.593], [-2.696, 5.892, 13.614], [-3.991, 0.242, 13.624], [-1.361, 3.99, 13.762], [-1.364, 0.277, 13.754], [-8.28, 2.111, 14.127], [-8.101, 5.878, 14.291], [-5.862, 4.001, 14.962], [-5.867, 0.236, 14.978], [-4.107, 2.126, 15.343], [-4.106, 5.884, 15.359], [-8.225, 3.97, 15.563], [-8.222, 0.261, 15.558], [-1.372, 5.888, 15.575], [-1.399, 2.126, 15.582], [-2.744, 4.006, 15.766], [-2.736, 0.242, 15.774], [-6.504, 2.121, 16.079], [-6.493, 5.878, 16.093], [-4.751, 4.005, 16.959], [-4.747, 0.237, 16.96], [-8.492, 5.884, 17.275], [-8.501, 2.121, 17.277], [-1.16, 4.006, 17.438], [-1.156, 0.235, 17.439], [-3.02, 5.885, 17.492], [-3.033, 2.122, 17.491], [-7.174, 3.997, 17.747], [-7.173, 0.244, 17.745], [-5.36, 5.885, 18.108], [-5.377, 2.121, 18.09], [-3.043, 4.002, 18.826], [-3.04, 0.239, 18.825], [-1.221, 5.886, 19.162], [-1.225, 2.122, 19.16], [-5.371, 3.999, 19.44], [-5.371, 0.241, 19.44], [-7.243, 5.885, 19.468], [-7.244, 2.121, 19.472], [-8.591, 4.004, 19.639], [-8.591, 0.241, 19.639], [-3.648, 5.884, 19.986], [-3.649, 2.119, 19.986], [-1.909, 4.004, 20.806], [-1.91, 0.239, 20.808], [-5.66, 5.885, 21.153], [-5.659, 2.121, 21.154], [-7.006, 4.003, 21.325], [-7.007, 0.237, 21.325], [-8.878, 5.885, 21.355], [-8.879, 2.123, 21.353], [-4.334, 4.002, 21.632], [-4.335, 0.24, 21.633], [-2.514, 5.886, 21.969], [-2.517, 2.122, 21.967], [-8.873, 4.006, 22.702], [-8.878, 0.237, 22.696], [-7.079, 5.884, 23.052], [-7.077, 2.119, 23.048], [-2.521, 4.004, 23.299], [-2.529, 0.239, 23.302], [-4.406, 5.888, 23.349], [-4.401, 2.119, 23.357], [-5.755, 4.002, 23.51], [-5.76, 0.242, 23.515], [-0.804, 5.887, 23.846], [-0.807, 2.12, 23.83]]}, "structure_relaxed_in_r2scan": {"lattice_angstrom": [[0.0, 7.528, 0.0], [-8.692, 0.0, 0.0], [1.916, 3.791, 41.581]], "species": ["Co", "Co", "Si", "Si", "Co", "Co", "Co", "Co", "Co", "Co", "Si", "Si", "Si", "Si", "Co", "Co", "Co", "Si", "Si", "Co", "Co", "Co", "Co", "Co", "Se", "Se", "Se", "Se", "Cd", "Cd", "Se", "Se", "Se", "Se", "Cd", "Cd", "Cd", "Cd", "Se", "Se", "Se", "Se", "Cd", "Cd", "Cd", "Cd", "Se", "Se", "Se", "Se", "Cd", "Cd", "Cd", "Cd", "Se", "Se", "Se", "Se", "Cd", "Cd", "Cd", "Cd", "Se", "Se", "Se", "Se", "Cd", "Cd", "Cd", "Cd", "Se", "Se", "Se", "Se", "Cd", "Cd", "Cd", "Cd", "Se", "Se", "Se", "Se", "Co", "Co", "Co", "Co", "Si", "Co", "Si", "Co", "Co", "Co", "Si", "Si", "Si", "Si", "Co", "Co", "Co", "Co", "Co", "Co", "Si", "Si", "Co", "Co", "Co", "Co", "Si", "Si", "Co", "Co", "Co", "Co", "Co", "Co", "Si", "Si", "Si", "Si", "Co", "Co", "Co", "Co", "Co", "Co", "Si", "Si", "Co", "Co", "Co", "Co", "Si", "Si", "Co", "Co", "Co", "Co", "Co", "Co", "Si", "Si", "Si", "Si", "Co", "Co", "Co", "Co", "Co", "Co", "Si", "Si", "Co", "Co"], "cartesian_positions_angstrom": [[-0.929, 0.202, -16.79], [-0.926, 3.977, -16.796], [-4.716, 2.096, -16.532], [-4.719, 5.856, -16.495], [-6.044, 0.203, -16.326], [-6.055, 3.976, -16.304], [-7.892, 5.863, -16.294], [-7.881, 2.085, -16.288], [-3.293, 0.198, -16.071], [-3.297, 4.004, -16.062], [-1.567, 2.089, -15.674], [-1.616, 5.853, -15.647], [-7.969, 3.969, -14.928], [-7.861, 0.217, -14.893], [-6.111, 2.096, -14.512], [-6.158, 5.847, -14.493], [-3.485, 2.104, -14.347], [-4.796, 0.245, -14.355], [-4.779, 3.98, -14.307], [-1.559, 0.208, -14.223], [-1.59, 3.962, -14.227], [-3.548, 5.889, -14.188], [-8.593, 5.887, -13.829], [-8.563, 2.07, -13.785], [-1.932, 2.137, -12.669], [-1.895, 5.724, -12.608], [-6.761, 2.233, -12.325], [-6.895, 5.463, -12.285], [-4.563, 6.857, -11.786], [-8.384, 0.169, -11.678], [-4.36, 7.536, -9.321], [-2.19, 3.758, -9.491], [-8.751, 0.057, -9.138], [-6.53, 3.77, -9.286], [-6.545, 6.221, -8.419], [-8.745, 2.681, -8.422], [-2.22, 6.135, -8.442], [-4.322, 2.657, -8.448], [-6.519, 6.273, -5.757], [-8.692, 2.509, -5.757], [-2.173, 6.273, -5.757], [-4.346, 2.509, -5.757], [-4.346, 0.0, -4.877], [-6.519, 3.764, -4.877], [0.0, 0.0, -4.877], [-2.173, 3.764, -4.877], [-4.346, 0.0, -2.212], [-6.519, 3.764, -2.212], [0.0, 0.0, -2.212], [-2.173, 3.764, -2.212], [-6.519, 6.273, -1.332], [-8.692, 2.509, -1.332], [-2.173, 6.273, -1.332], [-4.346, 2.509, -1.332], [-6.519, 6.273, 1.332], [-8.692, 2.509, 1.332], [-2.173, 6.273, 1.332], [-4.346, 2.509, 1.332], [-4.346, 0.0, 2.212], [-6.519, 3.764, 2.212], [0.0, 0.0, 2.212], [-2.173, 3.764, 2.212], [-4.346, 0.0, 4.877], [-6.519, 3.764, 4.877], [0.0, 0.0, 4.877], [-2.173, 3.764, 4.877], [-6.519, 6.273, 5.757], [-8.692, 2.509, 5.757], [-2.173, 6.273, 5.757], [-4.346, 2.509, 5.757], [-6.663, 6.237, 8.417], [-8.553, 2.527, 8.407], [-2.424, 6.264, 8.425], [-4.17, 2.515, 8.474], [-8.89, 0.005, 9.006], [-2.0, 3.798, 9.359], [-4.579, 0.049, 9.327], [-6.364, 3.75, 9.299], [-0.622, 4.47, 11.621], [-0.538, 7.33, 11.675], [-5.605, 4.014, 11.924], [-5.531, 0.224, 11.941], [-7.589, 4.009, 13.095], [-7.555, 0.219, 13.095], [-5.815, 5.874, 13.497], [-5.919, 2.116, 13.494], [-2.683, 2.135, 13.536], [-3.974, 4.001, 13.588], [-2.71, 5.886, 13.612], [-3.97, 0.244, 13.619], [-1.338, 4.003, 13.737], [-1.363, 0.274, 13.735], [-8.336, 2.118, 14.072], [-8.138, 5.879, 14.256], [-5.895, 4.005, 14.945], [-5.877, 0.23, 14.958], [-4.155, 2.136, 15.334], [-4.17, 5.873, 15.368], [-8.265, 3.971, 15.555], [-8.269, 0.266, 15.552], [-1.394, 5.889, 15.56], [-1.414, 2.127, 15.565], [-2.735, 4.007, 15.754], [-2.734, 0.24, 15.772], [-6.522, 2.117, 16.055], [-6.532, 5.885, 16.075], [-4.778, 4.001, 16.944], [-4.772, 0.237, 16.941], [-8.519, 5.882, 17.297], [-8.519, 2.124, 17.292], [-1.166, 4.004, 17.45], [-1.157, 0.239, 17.449], [-3.008, 5.887, 17.48], [-3.02, 2.118, 17.477], [-7.171, 3.999, 17.726], [-7.171, 0.244, 17.723], [-5.369, 5.885, 18.096], [-5.395, 2.118, 18.078], [-3.061, 4.002, 18.847], [-3.055, 0.239, 18.85], [-1.248, 5.885, 19.212], [-1.251, 2.121, 19.209], [-5.395, 3.998, 19.464], [-5.396, 0.242, 19.464], [-7.257, 5.884, 19.486], [-7.26, 2.122, 19.491], [-8.572, 4.003, 19.667], [-8.572, 0.239, 19.67], [-3.642, 5.884, 20.01], [-3.64, 2.12, 20.012], [-1.899, 4.002, 20.83], [-1.899, 0.239, 20.836], [-5.662, 5.884, 21.174], [-5.661, 2.12, 21.175], [-6.978, 4.003, 21.356], [-6.978, 0.238, 21.358], [-8.838, 5.884, 21.385], [-8.842, 2.12, 21.381], [-4.289, 4.0, 21.63], [-4.291, 0.239, 21.634], [-2.482, 5.885, 21.995], [-2.483, 2.119, 21.996], [-8.837, 4.005, 22.768], [-8.849, 0.236, 22.764], [-7.064, 5.881, 23.121], [-7.067, 2.121, 23.113], [-2.514, 4.003, 23.362], [-2.522, 0.236, 23.374], [-4.387, 5.885, 23.384], [-4.379, 2.117, 23.391], [-5.719, 3.998, 23.542], [-5.72, 0.241, 23.552], [-0.761, 5.884, 23.917], [-0.759, 2.121, 23.906]]}}], "notes_on_the_results": {"why_null": "Values of rough_electron_barrier_at_the_opposite_face_eV that aren't known to be sound are left out.", "notes": ["in cell 1 the two interfaces together are rich in the semiconductor's anions, as the search could choose among a face's endings and add atoms; a real contact with fewer to draw on could have another barrier", "at electron barriers under 0.16 eV the Fermi level is inside r²SCAN's own conduction band, whose electrons may hold the barrier up", "the search could add or remove atoms at the chemical potentials given, as if from a reservoir, and the interface energy includes what that gained; had the two crystals been their only source, with pure elements left over, the same cells would give 1.94 J/m², or less if those elements reacted in turn", "the calculated gap is 0.2 to 0.4 eV narrower than the measured one", "the learned potential has no spin; in r²SCAN the moments were started parallel, and some may have turned over; no other start was tried, though another order may lie lower, and the real crystal may be antiferromagnetic or nonmagnetic"]}, "run_times": ["structure search with the learned potential PET-MAD, 2 runs (119 to 154 atoms): 690 to 1,032 s each on 16 vCPUs (AMD EPYC).", "r²SCAN relaxation in our DFT code (154 atoms): 949 s on 16 vCPUs (Intel Xeon).", "r²SCAN single point in our DFT code (154 atoms): 10,398 s on 60 vCPUs (Intel Xeon).", "r²SCAN relaxation of the bulk contact, strained and unstrained, in our DFT code (12 atoms): 547 s on 4 vCPUs (Intel Xeon)."]}